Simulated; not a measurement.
{"formula": "SrCu2GeP", "space_group": "I4mm", "property": "optical response and colour of a metal", "method": {"name": "r²SCAN", "program": "dft", "known_error": "In our tests on 21 metals, its reflectance near 633 nm missed the measured one by 4 percentage points in the median, but by 19 to 28 in copper, TiN and AuAl₂, and in an earlier test by 38 in VN."}, "notes": ["The spectrum is that of independent particles, without local fields or spin–orbit coupling. The free electrons' damping isn't calculated, but taken as 0.1 eV. The transitions between bands are smeared by 0.1 eV, and their lifetimes, which would smooth peaks and dips, are left out.", "A reflectance is a flat surface's at normal incidence, and the colour is that of its mirror reflection in daylight. They and ε are means over polarisations. The film is free-standing and has that mean ε, and the sunlight is AM1.5G. The sphere is far smaller than the wavelength, and a value for a range is a mean over photon energy. The dip is the lowest clear local minimum from 390 to 750 nm, and its place is only rough.", "r²SCAN puts the filled d bands of Cu too high, so any transitions from them begin too low, in a true metal by some tenths of an eV.", "The lowest plasmon is taken as the first energy at which ε₁ rises through zero with an ε₂ under 2, or under 5 if that zero is sharp. The strongest peak of energy loss can lie far higher."], "structure": {"cell": {"a": 4.159, "c": 10.081}, "sites": [["Sr", "2a", 0, 0, 0], ["Cu", "4b", 0, 0.5, 0.2452], ["Ge", "2a", 0, 0, 0.3747], ["P", "2a", 0, 0, 0.6201]], "relaxed_in": "r²SCAN", "starting_structure": "a calculated one from the Open Quantum Materials Database"}, "values": {"unscreened_plasma_energy_of_free_electrons_eV": 4.51, "least_unscreened_plasma_energy_over_polarisations_eV": 3.9, "polarisation_of_plasmon_and_onset": "across c", "lowest_plasmon_eV": 1.33, "interband_onset_eV": null, "width_of_clear_window_above_plasmon_eV": 0.0, "reflectance_percent": {"450 nm": 41, "550 nm": 39, "633 nm": 41, "650 nm": 42}, "permittivity_at_633_nm": {"ε1": 1.5, "ε2": 15}, "dip_in_reflectance": {"wavelength_nm": 530, "reflectance_percent": 39}, "interband_ε2": {"0.5 eV": 9.1, "0.75 eV": 6.6, "1 eV": 6.3, "1.25 eV": 6.6, "1.5 eV": 17, "2 eV": 14, "3 eV": 13, "5 eV": 8.2}, "colour_CIELAB": {"L*": 69, "a*": 3, "b*": -2, "C*": 3}, "sunlight_absorbed_by_an_opaque_piece_percent": 52, "daylight_through_a_10_nm_film_percent": 36, "width_of_hyperbolic_range_eV": 0.27, "absorption_of_a_small_sphere_in_water_um2_per_um3": {"400 to 700 nm": 14, "700 to 1350 nm": 10}, "mean_interband_ε2_from_800_to_2500_nm": 8.4}, "ground_state": {"method": "r²SCAN", "program": "dft", "energy_above_hull_meV_per_atom": 35, "magnetic_order": "none"}, "notes_on_the_results": {"notes": ["The free electrons' plasma energy is 4.51 eV (4.8 across c and 3.9 along c). The plasmon is given for light polarised across c, where the crystal conducts best. With the transitions between bands, the lowest plasmon lies at 1.33 eV, where that polarisation's ε₁ rises through zero and ε₂, with the free electrons' part, is 4.5. With such a loss a zero counts only if its width is under a fifth of its energy, and this one's width is 0.27 eV, which depends on the assumed damping. By axis, the lowest plasmons are: 1.33 eV across c and none under 8 eV (a zero at 0.74 eV is too damped) along c.", "Up to 8 eV, the mean ε₂ of the transitions between bands has local peaks of 20 at 1.6 eV and 13 at 3.0 eV. For light polarised across c, the ε₂ of the transitions between bands is already over 1 at 0.3 eV, the lowest energy that is looked at, so no onset is given. It is over 1 at the plasmon, so no clear window, in which it would stay under 1, opens there.", "At 633 nm, by axis, ε is 4.1 + 7.7i across c and −3.7 + 28i along c. Depending on the polarisation, it reflects 31% across c and 62% along c, a contrast of 30 points by the unrounded values.", "Between 0.5 and 5 eV, a small sphere of it in water absorbs with its most prominent peak at 1.25 eV, where its cross-section for each volume is 20 μm² per μm³ and ε is −2.9 + 4.6i for the polarisation that absorbs most. By 5 eV that cross-section has risen further, to 53. The sphere's plasmon needs ε₁ near −3.5 and a small ε₂.", "From 0.91 eV to 1.18 eV the crystal is hyperbolic: ε₁ is negative for one polarisation and positive for another, and in both larger in size than ε₂. The loss matters least at 1.08 eV, where ε is −8.7 + 6.1i across c and 17 + 12i along c. Its lower end is set by the positive ε₁, and just beyond it ε is 11 + 11i along c. Its upper end is set by the negative ε₁, and just beyond it ε is −4.9 + 5.1i across c."]}, "run_times": {"this_property": ["r²SCAN single point with independent-particle optics (5 atoms, 864 k-points, 66 bands, k·p interpolation between the k-points): 46 s on 4 vCPUs (AMD EPYC)."]}}